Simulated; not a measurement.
{"material": "amorphous Si₈₆Y₁₄ oxynitride with 72% N", "nominal_atomic_percent": {"N": 42.24, "O": 16.43, "Si": 35.55, "Y": 5.79}, "how_its_cells_were_made": "The learned potential PET-MAD-S 1.6 cooled 6 melts of about 103 atoms (starting temperature 3500 to 4200 K) at 77 to 93 K/ps, with its pressure corrected to DFT's, to 45% of their starting temperature, and then to 300 K in a few ps. VASP, in r²SCAN+rVV10 without spin, then relaxed each glass's atoms and volume at 0 K. Springs kept the hot anions from pairing. So fast a quench leaves more disorder than a real glass has, and the composition may really crystallise or unmix.", "cell": "Number 6 of 6. One cell's values scatter about the glass's.", "atoms_in_the_cell": {"N": 44, "O": 17, "Si": 37, "Y": 6}, "structure": {"method": "A learned potential's quench, last relaxed in r²SCAN+rVV10 by our DFT code.", "cubic_cell_side_angstrom": 10.644, "positions_angstrom": {"N": [[7.82, 5.45, 6.57], [5.64, 5.26, 10.36], [4.93, 5.43, 7.34], [1.41, 5.67, 9.61], [7.22, 0.8, 4.77], [8.94, 1.86, 9.54], [8.51, 7.21, 2.24], [7.21, 5.29, 3.89], [6.03, 3.38, 5.8], [9.79, 4.74, 3.28], [8.2, 4.8, 0.79], [6.69, 8.07, 0.21], [10.4, 2.74, 1.07], [10.04, 0.78, 5.51], [6.75, 9.48, 6.92], [3.49, 2.15, 8.83], [8.62, 3.08, 4.95], [0.53, 8.88, 6.23], [4.73, 4.33, 2.02], [6.24, 1.02, 8.9], [8.01, 1.38, 7.24], [2.06, 1.25, 0.64], [6.61, 9.3, 2.94], [4.29, 10.35, 10.23], [2.72, 7.47, 8.11], [10.56, 4.58, 6.17], [9.39, 6.94, 4.98], [10.28, 10.57, 0.4], [8.31, 9.7, 9.11], [4.62, 5.51, 4.57], [10.54, 6.7, 7.62], [9.25, 7.13, 10.06], [4.03, 10.45, 7.33], [2.07, 5.12, 3.66], [0.89, 8.56, 3.53], [0.83, 2.88, 4.26], [1.76, 0.78, 5.83], [3.69, 6.57, 0.21], [3.06, 3.77, 5.97], [5.74, 6.79, 2.13], [4.58, 1.21, 1.7], [4.9, 7.87, 6.17], [7.11, 3.94, 8.77], [8.86, 9.34, 4.31]], "O": [[0.06, 0.12, 8.21], [2.76, 9.67, 1.97], [5.96, 2.61, 3.36], [3.34, 7.55, 3.4], [6.75, 2.73, 0.56], [2.9, 3.8, 0.25], [0.96, 2.75, 9.34], [3.3, 9.76, 4.63], [9.83, 4.5, 9.27], [1.56, 8.3, 10.36], [3.2, 2.65, 3.42], [7.05, 6.96, 8.5], [10.64, 6.26, 1.24], [8.11, 0.79, 2.25], [0.56, 0.7, 2.9], [2.5, 6.67, 5.9], [4.51, 1.27, 5.2]], "Si": [[2.38, 7.05, 9.82], [5.41, 6.85, 0.43], [5.14, 9.27, 6.95], [1.31, 7.58, 7.05], [2.37, 3.64, 4.42], [10.46, 6.06, 9.25], [0.43, 10.58, 6.63], [3.37, 0.28, 5.77], [3.41, 0.21, 0.96], [0.45, 1.15, 1.28], [10.18, 3.88, 4.7], [7.31, 10.61, 7.97], [7.8, 10.4, 3.48], [7.85, 8.01, 9.53], [5.58, 5.43, 3.12], [2.45, 2.37, 10.07], [10.28, 8.52, 4.66], [4.54, 2.65, 2.49], [3.92, 6.85, 7.01], [10.09, 3.03, 10.03], [3.07, 6.25, 4.28], [8.8, 6.07, 3.54], [9.56, 5.92, 6.41], [6.95, 7.99, 1.99], [7.41, 4.28, 5.33], [4.62, 4.39, 5.95], [5.93, 1.9, 4.84], [2.53, 8.96, 3.43], [7.51, 2.29, 8.6], [0.7, 1.22, 4.47], [4.41, 0.74, 8.87], [6.66, 5.43, 7.92], [4.14, 4.86, 0.48], [9.03, 6.23, 0.89], [6.95, 4.18, 10.5], [9.65, 0.18, 9.52], [8.52, 1.48, 5.66]], "Y": [[8.26, 3.04, 2.3], [1.03, 4.55, 1.83], [6.36, 0.46, 0.63], [7.14, 8.03, 5.18], [0.26, 8.59, 1.31], [1.6, 4.12, 7.66]]}}, "density": {"method": "The volume that VASP's r²SCAN+rVV10 gave after the learned potential's quench.", "known_error": "It was 4% from the measured density (root mean square) in 45 oxide glasses and dense films.", "g_per_cm3": 3.39}, "thermal_conductivity": {"method": "Calculated by the harmonic theory of Allen and Feldman, in r²SCAN+rVV10 without spin, by our plane-wave PAW DFT code. That relaxed the cell's atoms again at its volume, to 0.003 eV/Å, and found its force constants by perturbation theory, at 500 eV and Γ. They were interpolated to 4×4×4 wavevectors, with the long-ranged forces of the Born charges. A mode's diffusivity sums its couplings to the others by the heat flux, and we gave that sum's delta function a Gaussian's standard deviation of 1.6 meV, which is four spacings of the lower half of the modes. The modes have Bose–Einstein statistics, and the structure is frozen at every temperature. Anharmonicity, the long free paths of sound waves, any electrons' heat and a film's interfaces are left out.", "known_error": "It usually reads low, and it failed its check on films. For about 55 bulk oxide glasses at room temperature, it gave a median 0.8 of the measured value, and 0.65 to 1.1 for eight in ten. About a quarter of those were measured as diffusivities, which we multiplied by our own heat capacities. For 19 oxide and nitride films the median was 0.8 too, but that range was 0.5 to 1.6, and it predicted the changes between one laboratory's films no better than assuming none. In–Zn and In–Ga–Zn oxides read 0.45 to 0.75, and no oxide of Hf or Zr could be checked. Other temperatures are nearly unchecked, and the cold values can be much lower still, as Si₃N₄'s was at 100 K.", "at_300_k_w_per_m_k": 1.15, "along_x_y_and_z_at_300_k_w_per_m_k": [1.25, 1.09, 1.1], "by_temperature_w_per_m_k": {"100 K": 0.438, "150 K": 0.692, "200 K": 0.888, "250 K": 1.03, "300 K": 1.15, "400 K": 1.3, "500 K": 1.39, "600 K": 1.45}}, "dielectric_response": {"method": "Perturbation theory in r²SCAN+rVV10 by our DFT code, on a shifted 2×2×2 mesh, with the ions' part from the harmonic modes at Γ. One soft mode can dominate that part in a cell.", "known_error": "These weren't themselves checked against measurements. In 356 oxide cells both constants were a median 2% above those of a method in VASP, whose static constant erred by about 25% against measured oxides. That one was 1.6 to 1.8 times too high for five of nine films with much La or Zr, and only 0.4 to 0.6 of the four highest measured constants, those of Nb₂O₅, SrTa₂O₆, LaLuO₃ and a bismuth borate.", "electronic_dielectric_constant": 3.96, "static_dielectric_constant": 10.8, "mean_born_charges_e": {"N": -2.43, "O": -2.13, "Si": 3.26, "Y": 3.73}}, "run_times": ["r²SCAN+rVV10 relaxation, perturbation theory with a field and Allen–Feldman sums in our DFT code (104 atoms): 421 s on 16 vCPUs (AMD EPYC)."]}